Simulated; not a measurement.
{"property": "hyperfine couplings of a paramagnetic defect, as ESR and ENDOR would see them", "host": "hexagonal La₂O₃", "formula": "La2O3", "defect": "a vacancy of La", "symbol": "v_La", "charge": -2, "spin_S": "1/2", "method": "Every coupling is calculated by DFT, and not measured, in the plane-wave PAW program VASP 6.6.1 (a patched build), with the tensors as in Szász, Hornos, Marsman and Gali (Phys. Rev. B 88, 075202). Each is under its method's name: the screened hybrid HSE06; DD-PBE0, an unscreened hybrid with a share of 1/ε∞ = 0.225 of exact exchange (with ε∞ from r²SCAN in our DFT code); the meta-GGA r²SCAN; or the GGA PBEsol. With less exact exchange a trapped carrier tends to spread further. The cell has 120 sites, on r²SCAN's lattice from our DFT code, with the Γ point alone, a cutoff of 400 eV and the PAW files La_GW and O. The starting structure and the spin came from an earlier search over sites, shapes and spins, in r²SCAN and HSE06 in our DFT code. HSE06 relaxed it at that spin, aiming at forces under 0.05 eV/Å. Each method was then made self-consistent at that one structure and spin, from HSE06's orbitals. The contact term includes VASP's perturbative term for the core's polarisation at O, which VASP finds with a GGA's potential in every method. It leaves out the frozen core's polarisation at La. No quadrupole coupling is given for La, as the field gradient there depends too much on the PAW file or on spin–orbit coupling. The calculation is scalar-relativistic, with no spin–orbit coupling, and so has no g shift and no orbital term. It has no vibrations either. Nuclear spins, moments and abundances are from EasySpin's table, after Stone (IAEA INDC(NDS)-0658 and 0650).", "lab_check": "For nuclei other than transition-metal guests' own, the method passed its check against 73 measured couplings of 45 centres: HSE06's median error in a coupling's size was 7%, with 65 within 30%. DD-PBE0's was 7%, r²SCAN's 10% and PBEsol's 19%. HSE06's median error in 16 measured quadrupole couplings' sizes was 8%, and 58 of 71 centres had the point group of their source's model. Signs weren't checked, and many of the measured values were read from abstracts or from others' tables. Another 8 measured centres have no finished calculation.", "known_error": "In tests in HSE06 on a few centres, the largest coupling of the atom with the most spin changed by up to 7% in a cell twice as large (5 centres, in SiC, AlN, Si₃N₄ and HfO₂), by up to 3% with a higher cutoff and finer grids (9 centres), and by under 1% when relaxed further (10). In the first two of those tests, weaker couplings changed by up to 11% and 6%. All of those were at the Γ point. For five more centres in smaller cells of InGaZnO₄, In₂O₃ and ZnO, three of them at a mean-value point, the higher cutoff and finer grids changed none by over 4%. In narrower gaps the spin reaches further, and the errors are larger: for Se⁺ in Si, in PBEsol, 512 sites on a mesh changed the nearest Si's coupling by about 20%, and a weaker one by over a factor of two. Each PAW file was tested on a few small radicals or free ions, against all-electron X2C in PySCF in the same functional, with the coupling's operator by our own code. Each isotope below has VASP's error in a for the worst test with s-like spin, and for the worst with pure p or d spin, whose a comes from polarisation alone, where there was such a test. Those errors are percentages of the all-electron HSE06 value, and a positive one lies on the side away from zero. With p or d spin, much of r²SCAN's and PBEsol's difference from HSE06 in a is this error in the core's treatment, so b and the atoms' spins compare the functionals more fairly. The field gradients weren't tested in that way. Quadrupole couplings of B, Zn, Ga, Ge and In may be somewhat off. Searching 61 defects again, with three times the random moves, found a lower state at 7 of their 183 stable charges (4%).", "definitions": "Couplings are for H = S·A·I, with the state's whole spin S, and include the sign of the isotope's magnetic moment. The isotropic part a is the contact term. The axial part b is half of the dipolar principal value of largest size, so an axial tensor has a + 2b along its axis and a − b across it. At g = 2, 28.0 MHz splits a line by 1 mT. Vzz is the electric field gradient's principal value of largest size, and η is |Vxx − Vyy|/|Vzz|. In the methods other than HSE06, b and Vzz are from the principal values whose axes lie nearest to HSE06's. An atom's spin is the net spin, in electrons, of all the space that is nearer to it than to any other atom, so a vacancy's is shared among its neighbours. The parts by angular momentum are those within its PAW sphere, which misses much of a diffuse orbital and can take in some of a neighbour's. Places are in Å from the defect's middle. They and the axes are in the Cartesian frame of the primitive cell below. A small v is a vacancy.", "notes": ["In the search this charge was never the lowest, at any Fermi level in the gap, so it would be seen only out of equilibrium, as after light or irradiation.", "The search left doubts about this state, such as whether the rearranged host holds its carrier as much as the defect does, or whether it's the lowest."], "structure_in_HSE06": {"in_words": "One O lies between the sites, with 4 La at 2.36 to 2.55 Å and 3 O at 2.41 to 2.95 Å. A 7-fold site of La is empty, 3.53 Å from the O. A 4-fold site of O is empty, 1.09 Å from the O. The two empty sites are 2.45 Å apart. A host's atom between the sites, with an empty site beside it, has sometimes just swung aside, with its bonds whole.", "atoms_as_element_x_y_z_spin": ["O 0.12 -0.06 -1.53 0.29", "La 2.02 1.26 -1.07 -0.01", "La -0.08 -2.37 -1.08 -0.01", "La -2.04 1.18 -1.13 0.01", "O 1.96 -1.13 -2.65 0.68", "O -2.09 1.21 1.16 0.00", "La -0.08 0.05 -4.07 -0.01", "O -0.07 -2.42 1.21 0.00", "O 2.08 1.28 1.22 0.00", "O -2.27 -1.24 -2.73 0.00", "O -0.07 2.61 -2.76 0.00", "O 2.21 -1.27 3.58 0.00", "O -2.31 -1.28 3.60 0.00", "O -0.05 2.66 3.59 0.00", "O -0.05 0.06 5.56 0.00", "La -0.08 -2.21 4.91 0.00", "La 1.91 1.17 4.91 0.00", "La -2.03 1.18 4.95 0.00", "La -3.87 0.01 1.94 0.00"]}, "spin_on_all_atoms_by_element": {"HSE06": {"La": -0.01, "O": 1.02}, "DD-PBE0": {"La": -0.01, "O": 1.01}, "r²SCAN": {"La": -0.01, "O": 1.01}, "PBEsol": {"La": 0.0, "O": 1.0}}, "isotopes": {"¹⁷O": {"I": "5/2", "γ/2π_MHz/T": -5.774, "Q_barn": -0.0256, "natural_abundance_percent": 0.038, "tests_on_radicals": {"with s-like spin": {"all_electron_a_in_HSE06_MHz": -275, "VASP's_error_percent": {"HSE06": 3, "r²SCAN": 15, "PBEsol": 6}}, "with pure p spin": {"all_electron_a_in_HSE06_MHz": -58.8, "VASP's_error_percent": {"HSE06": 5, "r²SCAN": 69, "PBEsol": 19}}, "VASP's_error_in_b_in_HSE06_percent": 2}}, "¹³⁹La": {"I": "7/2", "γ/2π_MHz/T": 6.061, "Q_barn": 0.2, "natural_abundance_percent": 99.91, "tests_on_radicals": {"with pure d spin": "none", "with s-like spin": {"all_electron_a_in_HSE06_MHz": 2920, "VASP's_error_percent": {"HSE06": -8, "r²SCAN": -11, "PBEsol": -17}}, "VASP's_error_in_b_in_HSE06_percent": -2}}}, "about_the_shells": "No symmetry was imposed on the runs. The approximate point group has those of the crystal's operations that keep the nearby atoms within 0.07 Å (0.2 Å in a flexible network, if its bonds match), and the main spins and their couplings within 15%, in HSE06 or on a mesh if one was run. Spins and tensors are averaged over it, since the supercell and its k-point often have less symmetry than the defect. Where they split like nuclei by more than that, the group found is too low. A shell is the nuclei of one element that lie about as far from the defect's middle and whose principal values match within about 5% of the largest, by symmetry or by chance. Its values are their mean, and its place, neighbours and axis are those of one of them. Only the defect's own atoms, those with the most spin and the most strongly coupled are given, and none that lies nearly as close to the defect's image in the next cell. The values are for one frozen structure, whose spin can be gathered on fewer atoms than ESR finds. A real centre that hops or tunnels between like distortions shows their average, and one on another of the host's sites may differ.", "approximate_point_group": "Cs", "shells": [{"nucleus": "¹⁷O", "count": 1, "role": "the defect's own", "place_Å": "0.12 -0.06 -1.53", "from_the_nearest_atom_with_the_most_spin_Å": 2.41, "neighbours": "4 La at 2.36 to 2.55 Å and 1 O at 2.41 Å", "spin_on_each_atom": {"HSE06": 0.287, "DD-PBE0": 0.294, "r²SCAN": 0.307, "PBEsol": 0.315}, "spin_in_its_sphere_in_HSE06": {"s": 0.007, "p": 0.25}, "isotropic_a_MHz": {"HSE06": -41.5, "DD-PBE0": -39.6, "r²SCAN": -54.2, "PBEsol": -26.4}, "core's_part_of_a_in_HSE06_MHz": 40.4, "axial_b_MHz": {"HSE06": -46.5, "DD-PBE0": -47.3, "r²SCAN": -48.7, "PBEsol": -47.5}, "principal_values_in_HSE06_MHz": [-134, 5.24, 4.7], "axis_of_b_in_HSE06": "0.77 -0.45 -0.45", "quadrupole_coupling_eQVzz/h_MHz": {"HSE06": -5.24, "DD-PBE0": -5.36, "r²SCAN": -5.39, "PBEsol": -5.38}, "η_in_HSE06": 0.13}, {"nucleus": "¹⁷O", "count": 1, "role": "the one with the most spin in HSE06", "place_Å": "1.96 -1.13 -2.65", "neighbours": "1 O at 2.41 Å and 6 La at 2.73 to 2.87 Å", "spin_on_each_atom": {"HSE06": 0.682, "DD-PBE0": 0.671, "r²SCAN": 0.617, "PBEsol": 0.523}, "spin_in_its_sphere_in_HSE06": {"s": 0.012, "p": 0.561}, "isotropic_a_MHz": {"HSE06": -55.1, "DD-PBE0": -52.4, "r²SCAN": -86.5, "PBEsol": -32.5}, "core's_part_of_a_in_HSE06_MHz": 89.1, "axial_b_MHz": {"HSE06": -102, "DD-PBE0": -100, "r²SCAN": -93.1, "PBEsol": -76.0}, "principal_values_in_HSE06_MHz": [-259, 47.1, 46.4], "axis_of_b_in_HSE06": "0.73 -0.42 -0.53", "quadrupole_coupling_eQVzz/h_MHz": {"HSE06": -11.9, "DD-PBE0": -11.7, "r²SCAN": -10.5, "PBEsol": -8.36}, "η_in_HSE06": 0.07}, {"nucleus": "¹³⁹La", "count": 1, "place_Å": "-2.04 1.18 -1.13", "from_the_nearest_atom_with_the_most_spin_Å": 4.86, "neighbours": "7 O at 2.29 to 2.93 Å", "spin_on_each_atom": {"HSE06": 0.01, "DD-PBE0": 0.011, "r²SCAN": 0.012, "PBEsol": 0.015}, "spin_in_its_sphere_in_HSE06": {"s": 0.001, "p": 0.006, "d": 0.002, "f": 0.001}, "isotropic_a_MHz": {"HSE06": 30.7, "DD-PBE0": 31.2, "r²SCAN": 39.4, "PBEsol": 19.4}, "axial_b_MHz": {"HSE06": 14.5, "DD-PBE0": 15.1, "r²SCAN": 18.1, "PBEsol": 21.7}, "principal_values_in_HSE06_MHz": [59.8, 16.2, 16.0], "axis_of_b_in_HSE06": "0.86 -0.50 0.09"}, {"nucleus": "¹³⁹La", "count": 2, "place_Å": "-0.08 -2.37 -1.08", "from_the_nearest_atom_with_the_most_spin_Å": 2.86, "neighbours": "7 O at 2.30 to 2.96 Å", "spin_on_each_atom": {"HSE06": -0.008, "DD-PBE0": -0.008, "r²SCAN": -0.007, "PBEsol": -0.005}, "spin_in_its_sphere_in_HSE06": {"s": -0.001, "p": -0.002, "d": -0.004, "f": -0.001}, "isotropic_a_MHz": {"HSE06": -24.9, "DD-PBE0": -24.3, "r²SCAN": -25.1, "PBEsol": -19.2}, "axial_b_MHz": {"HSE06": -2.13, "DD-PBE0": -2.11, "r²SCAN": -1.93, "PBEsol": -1.29}, "principal_values_in_HSE06_MHz": [-29.1, -23.1, -22.3], "axis_of_b_in_HSE06": "0.75 0.35 -0.55"}, {"nucleus": "¹³⁹La", "count": 1, "place_Å": "-0.08 0.05 -4.07", "from_the_nearest_atom_with_the_most_spin_Å": 2.75, "neighbours": "8 O at 2.34 to 2.88 Å", "spin_on_each_atom": {"HSE06": -0.008, "DD-PBE0": -0.008, "r²SCAN": -0.007, "PBEsol": -0.006}, "spin_in_its_sphere_in_HSE06": {"p": -0.001, "d": -0.004, "f": -0.001}, "isotropic_a_MHz": {"HSE06": -22.2, "DD-PBE0": -21.5, "r²SCAN": -21.2, "PBEsol": -16.3}, "axial_b_MHz": {"HSE06": -1.54, "DD-PBE0": -1.52, "r²SCAN": -1.43, "PBEsol": -1.0}, "principal_values_in_HSE06_MHz": [-25.3, -21.0, -20.4], "axis_of_b_in_HSE06": "0.57 -0.33 0.76"}, {"nucleus": "¹⁷O", "count": 1, "place_Å": "3.84 -2.22 -4.69", "from_the_nearest_atom_with_the_most_spin_Å": 2.98, "neighbours": "4 La at 2.36 to 2.53 Å", "spin_on_each_atom": {"HSE06": 0.027, "DD-PBE0": 0.028, "r²SCAN": 0.035, "PBEsol": 0.047}, "spin_in_its_sphere_in_HSE06": {"s": 0.001, "p": 0.025}, "isotropic_a_MHz": {"HSE06": -3.79, "DD-PBE0": -3.61, "r²SCAN": -5.84, "PBEsol": -2.94}, "core's_part_of_a_in_HSE06_MHz": 4.1, "axial_b_MHz": {"HSE06": -4.9, "DD-PBE0": -5.0, "r²SCAN": -6.14, "PBEsol": -7.37}, "principal_values_in_HSE06_MHz": [-13.6, 1.17, 1.05], "axis_of_b_in_HSE06": "-0.51 0.29 0.81", "quadrupole_coupling_eQVzz/h_MHz": {"HSE06": -1.12, "DD-PBE0": -1.13, "r²SCAN": -1.17, "PBEsol": -1.34}, "η_in_HSE06": 0.32}, {"nucleus": "¹³⁹La", "count": 2, "place_Å": "3.90 0.08 -4.15", "from_the_nearest_atom_with_the_most_spin_Å": 2.73, "neighbours": "7 O at 2.31 to 2.79 Å", "spin_on_each_atom": {"HSE06": 0.0, "DD-PBE0": 0.0, "r²SCAN": 0.0, "PBEsol": 0.001}, "spin_in_its_sphere_in_HSE06": {"p": 0.002, "d": -0.002}, "isotropic_a_MHz": {"HSE06": -6.98, "DD-PBE0": -7.02, "r²SCAN": -5.47, "PBEsol": -9.24}, "axial_b_MHz": {"HSE06": 5.99, "DD-PBE0": 5.98, "r²SCAN": 6.22, "PBEsol": 6.17}, "principal_values_in_HSE06_MHz": [-13.0, -12.9, 4.99], "axis_of_b_in_HSE06": "0.72 0.40 -0.57"}, {"nucleus": "¹³⁹La", "count": 1, "place_Å": "3.95 -2.29 -1.11", "from_the_nearest_atom_with_the_most_spin_Å": 2.78, "neighbours": "7 O at 2.33 to 2.78 Å", "spin_on_each_atom": {"HSE06": -0.001, "DD-PBE0": -0.001, "r²SCAN": -0.001, "PBEsol": -0.001}, "spin_in_its_sphere_in_HSE06": {"p": 0.001, "d": -0.001}, "isotropic_a_MHz": {"HSE06": -1.17, "DD-PBE0": -1.05, "r²SCAN": 0.23, "PBEsol": -2.39}, "axial_b_MHz": {"HSE06": 4.54, "DD-PBE0": 4.61, "r²SCAN": 5.29, "PBEsol": 5.83}, "principal_values_in_HSE06_MHz": [7.92, -6.0, -5.43], "axis_of_b_in_HSE06": "0.55 -0.32 0.77"}], "agreement_between_methods": {"about": "Each is against HSE06. The overlap is 1 − Σ|s − s′|/Σ(|s| + |s′|) over all atoms, and is 1 where their spins are the same. The counts and the mean are over the shells above that have a principal value of 5 MHz or more in HSE06, and the mean is of the changes' sizes, in the principal value whose axis lies nearest to that of HSE06's largest. DD-PBE0 has nearly HSE06's share of exact exchange in this host, so their agreement is little test.", "DD-PBE0": {"overlap_of_the_atoms'_spins": 0.99, "shells_with_the_same_sign_of_a": "8 of 8", "same_strongest_shell": true, "mean_change_in_the_largest_principal_value_percent": 2}, "r²SCAN": {"overlap_of_the_atoms'_spins": 0.94, "shells_with_the_same_sign_of_a": "7 of 8", "same_strongest_shell": true, "mean_change_in_the_largest_principal_value_percent": 16}, "PBEsol": {"overlap_of_the_atoms'_spins": 0.85, "shells_with_the_same_sign_of_a": "8 of 8", "same_strongest_shell": true, "mean_change_in_the_largest_principal_value_percent": 20}}, "host_crystal": {"space_group": "P-3m1", "primitive_cell_Å": ["3.9352 0.0000 0.0000", "-1.9676 3.4080 0.0000", "0.0000 0.0000 6.1270"], "supercell_matrix": [[2, 4, 0], [2, -2, 0], [-1, -2, -2]], "nearest_image_Å": 13.6}, "run_times": ["a rough start in PBEsol or PBEsol+U, an HSE06 relaxation, and the couplings in HSE06 and then in the three other methods, in VASP (119 atoms): 10,766 s on 16 vCPUs (AMD EPYC)."]}